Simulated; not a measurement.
{"formula": "Rb2SrCd2S4", "space_group": "C2/m", "property": "band gap", "method": {"name": "HSE06, without phonons or spin–orbit coupling, but for the values that name the coupling", "program": "dft", "known_error": "In our tests on 150 semiconductors to which it gave 1 to 4 eV, HSE06 missed the measured gap by 0.3 eV on average, and was up to about 1 eV too narrow in ionic ones."}, "notes": ["Coordinates of k are in the reciprocal axes of the conventional cell."], "values": {"band_gap_eV": 2.74, "gap_type": "direct", "valence_top_at": "Γ", "conduction_bottom_at": "Γ", "least_direct_gap_eV": 2.74, "band_gap_with_spin_orbit_eV": 2.73}, "structure": {"cell": {"a": 16.087, "b": 4.239, "c": 7.907, "beta": 109.7}, "sites": [["Rb", "4i", 0.1237, 0, 0.543], ["Sr", "2a", 0, 0, 0], ["Cd", "4i", 0.3294, 0, 0.0216], ["S", "4i", 0.2077, 0, 0.18], ["S", "4i", 0.4796, 0, 0.2435]], "relaxed_in": "r²SCAN+rVV10", "starting_structure": "a calculated one from the Alexandria database"}, "ground_state": {"method": "r²SCAN+rVV10", "program": "dft", "energy_above_hull_meV_per_atom": 13, "band_gap_eV": 2.12, "magnetic_order": "none"}, "notes_on_the_results": {"notes": ["The valence bands are as high at a point near k = (0, 0.13, 0), to within 0.01 eV.", "The gap with spin–orbit coupling is HSE06's, less the 0.01 eV that the coupling takes from the gap in r²SCAN on this structure."]}, "run_times": {"this_property": ["HSE06 single point with band energies (9 atoms, 36 k-points, bands at 4 k-points): 32 s on 16 vCPUs (Intel Xeon).", "r²SCAN single point, 2 runs (9 atoms): 9 s (36 k-points) and 19 s (160 k-points) on 4 vCPUs (Intel Xeon).", "r²SCAN single point with band energies, 3 runs (9 atoms, 36 k-points): from 7 s (bands at 13 k-points) to 38 s (bands at 88 k-points) on 4 vCPUs (Intel Xeon), summing to 62 s.", "r²SCAN+SOC single point with band energies (9 atoms, 36 k-points, with a search for the band edges over many further k-points): 11 s on 16 vCPUs (Intel Xeon).", "Together these used 17 vCPU-minutes.", "Of these, the runs added for a study of the band edges with spin–orbit coupling (methods run: r²SCAN, r²SCAN+SOC) used 8.9 vCPU-minutes.", "A calculation may also rest on runs that weren't added for it."]}}